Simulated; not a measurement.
{"formula": "ZrGaSb", "space_group": "Fdd2", "property": "Mössbauer parameters", "of": {"nucleus": "121Sb"}, "method": {"name": "r²SCAN", "program": "dft", "known_error": "In our tests its isomer shifts missed 16 measured ones by 0.5 mm/s on average, and its quadrupole couplings missed 83 measured ones of various elements, three of them Sb's, by 10% in the median."}, "notes": ["The parameters are for atoms at rest. Velocities are for the γ ray of 37.13 keV. The coupling is eQVzz, for the ground level's tabulated quadrupole moment Q of −543 mb (Stone, IAEA, INDC(NDS)-0833, 2021).", "The isomer shift is against InSb, from the density at the nucleus by a straight line that is fitted to the measured shifts of 16 sites. In our tests that line put InSb itself at +0.47 mm/s, and not at zero. How well it ranks similar crystals hasn't been tested.", "Spin–orbit coupling is left out, which can move the gradients at and beside Sb. In our tests it moved some heavy elements' by next to nothing, and Bi's in Bi₂Se₃ by over half."], "structure": {"cell": {"a": 5.493, "b": 9.614, "c": 9.335}, "sites": [["Zr", "8a", 0, 0, 0], ["Ga", "8a", 0, 0, 0.3269], ["Sb", "8a", 0, 0, 0.6613]], "relaxed_in": "r²SCAN", "starting_structure": "a calculated one from the Alexandria database"}, "values": {"sites": {"Sb": {"isomer_shift_mm_per_s": 0.35, "quadrupole_coupling_mm_per_s": 8.1, "Vzz_1e21_V_per_m2": -18.5, "asymmetry": 0.54, "Vzz_axis": "at 63° to its shortest bond (to Ga)"}}}, "ground_state": {"method": "r²SCAN", "program": "dft", "energy_above_hull_meV_per_atom": 90, "magnetic_order": "none"}, "notes_on_the_results": {"notes": ["By Löwdin's projections, Sb's valence shell holds 1.49 s and 3.30 p electrons, of which the p orbital along the axis of Vzz holds 1.19 electrons, and the two across it 1.06 each on average. These counts move charge from anions to cations, so they compare only between sites with like neighbours, and to about 0.03 electron. In our tests an imbalance of under 0.2 electron followed the gradient poorly. In a few test crystals an s electron was worth about −19 mm/s of shift, and a p electron +1."]}, "run_times": {"this_property": ["r²SCAN single point with electric field gradients, 2 runs (6 atoms): 14 s (12×12×12 k-mesh) and 24 s (15×15×15 k-mesh) on 16 vCPUs (AMD EPYC).", "r²SCAN single point (6 atoms, 9×9×9 k-mesh): 33 s on 4 vCPUs (AMD EPYC).", "Together these used 12 vCPU-minutes."]}}